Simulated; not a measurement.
{"formula": "YOBr", "space_group": "P4/nmm", "property": "refractive index and optical absorption", "method": {"name": "r²SCAN+rVV10 by independent particles, moved to HSE06's gap, without excitons, local fields, phonons or spin–orbit coupling", "program": "dft", "known_error": "In our tests on 54 crystals with direct gaps over 1.2 eV, it missed the refractive index measured below the gap by 3% on average, while Abbe numbers were about a quarter too high, and absorption near the edge was often only half the measured."}, "notes": ["Local fields would lower the index and the absorption most for light polarised perpendicular to its layers. In our tests on four layered semiconductors, that index less the one within the layers was 0.2 to 0.6 too high, so a large birefringence may be half the real one, and a small one many times too small or of the wrong sign.", "The remaining notes are on the crystal's structure and ground state.", "The gap in r²SCAN+rVV10 is typically 20 to 30% too narrow, by our tests."], "caution": "Some of these results are doubtful; see the notes after them.", "values": {"refractive_index_at_long_wavelengths": 1.98, "electronic_permittivity": 3.92, "refractive_index_at_589_nm": 2.02, "refractive_index_at_589_nm_by_polarisation": {"across c": 2.05, "along c": 1.95}, "birefringence_at_long_wavelengths": 0.093, "birefringence_at_589_nm": 0.1, "abbe_number": 37, "onset_of_direct_absorption_at_1_per_μm_eV": 6.11, "onset_above_band_gap_eV": 0.47, "onset_of_direct_absorption_at_10_per_μm_eV": 6.45, "direct_absorption_at_589_nm_per_μm": 0, "efficiency_of_an_ideal_solar_cell_0.5_μm_thick_by_direct_absorption_percent": 0.0}, "structure": {"origin_choice": 2, "cell": {"a": 3.832, "c": 8.22}, "sites": [["Y", "2c", 0.25, 0.25, 0.137], ["O", "2a", 0.75, 0.25, 0], ["Br", "2c", 0.25, 0.25, 0.6649]], "relaxed_in": "r²SCAN+rVV10", "starting_structure": "a calculated one from the Materials Project"}, "ground_state": {"method": "r²SCAN+rVV10", "program": "dft", "energy_above_hull_meV_per_atom": 0, "magnetic_order": "none"}, "notes_on_the_results": {"notes": ["Every transition is moved up by 0.74 eV, which makes the least direct gap 5.64 eV, as in HSE06. That is also its band gap.", "The transition across r²SCAN+rVV10's least direct gap, at Γ, is forbidden or nearly so: its Kane energy 2|p|²/m is under 0.01 eV. The first transition at that point whose mean Kane energy is 1 eV or more lies 0.37 eV higher.", "Direct absorption that is under 1 per μm, but can still matter in a thick piece, begins at the least direct gap of 5.64 eV.", "Some polarisation reaches 1 per μm at 6.02 eV, and at 6.13 eV all of them do, a spread of 0.11 eV. By axis, it is first reached at 6.13 eV across c and 6.02 eV along c.", "Up to 13 eV, the mean ε₂, smoothed by 0.1 eV, has peaks of 7.1 at 7.2 eV, 7.4 at 8.4 eV, 7.2 at 9.2 eV and 3.8 at 12.0 eV.", "Spin–orbit coupling, which is left out, narrows the least direct gap by 0.12 eV, and may move the onsets by as much.", "The onsets share the error of HSE06's gap. In our tests on crystals other than halides to which it gave 4 to 6 eV, HSE06 missed 14 measured band gaps by 0.4 eV on average, nearly always too narrow, and 28 edges of absorption by as much, either way.", "The remaining notes are on the crystal's structure and ground state.", "Only estimates put some other structures of this formula higher, so one may still be lower. They rest partly on a stored DFT result in the DFT code's r²SCAN+D3, shifted by a fit to the scale of the DFT code's r²SCAN+rVV10, and partly on a structure that a learned potential relaxed, and DFT didn't."]}, "run_times": {"this_property": ["HSE06 single point with band energies (6 atoms, 75 k-points, bands at 4 k-points): 6 s on 16 vCPUs (Intel Xeon).", "r²SCAN+rVV10 single point with independent-particle optics (6 atoms, 128 k-points, 58 bands, k·p interpolation between the k-points): 41 s on 4 vCPUs (Intel Xeon).", "r²SCAN+rVV10 single point with independent-particle optics (6 atoms, 128 k-points, 1 k-point for the optics, 25 empty bands): 11 s on 4 vCPUs (Intel Xeon).", "Together these used 5.1 vCPU-minutes."]}}